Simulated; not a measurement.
{"formula": "Hf2Au", "space_group": "I4/mmm", "property": "relaxed structure and ground state", "method": {"name": "r²SCAN", "program": "ABINIT 10.8.3", "in_general": "The crystal is relaxed with density functional theory in ABINIT, a plane-wave PAW code, using r²SCAN, a meta-GGA functional, with spin. DFT starts from a learned potential's guess (PET-MAD or PET-OMat) where that lies near the starting structure, and from the starting structure too where the guess goes far. A few collinear magnetic orders are tried wherever a moment survives, and the relaxation keeps the starting symmetry unless such an order lowers it. All this is at 0 K, for perfectly ordered crystals, without zero-point energy, spin–orbit coupling, a Hubbard U or long-range dispersion forces. ABINIT's PAW files are the JTH set, which was made with PBE."}, "structure": {"cell": {"a": 3.227, "c": 11.674}, "sites": [["Hf", "4e", 0, 0, 0.3381], ["Au", "2a", 0, 0, 0]], "relaxed_in": "r²SCAN", "starting_structure": "a measured one from the Crystallography Open Database", "before_relaxation": {"space_group": "I4/mmm", "cell": {"a": 3.231, "c": 11.606}, "sites": [["Hf", "4e", 0, 0, 0.34], ["Au", "2a", 0, 0, 0]]}}, "values": {"volume_Å3_per_atom": 20.26, "density_g_per_cm3": 15.14, "formation_energy_eV_per_atom": -0.473, "band_gap_eV": 0.0, "magnetic_order": "none"}, "measured": ["Measured at an unlisted temperature: a = 3.231 Å and c = 11.606 Å (Transactions of the Metallurgical Society of AIME 224, 195, 1962; COD 1510176). The relaxed volume is 0.3% larger. In the measured cell, the relaxed fractional coordinates put every atom within 0.03 Å of its measured place."], "notes_on_the_results": {"notes": ["Relaxed Hf₂Au: space group I4/mmm, 3 atoms in the primitive cell, 20.26 Å³ per atom, 15.14 g/cm³", "Neighbours: Hf has 4 Au at 2.96 Å and 9 Hf (4 at 3.07, 4 at 3.23 and 1 at 3.78 Å). Au has 8 Hf at 2.96 Å and 4 Au at 3.23 Å [cuboctahedron].", "Formation energy: −0.473 eV per atom, from hcp Hf (space group P6_3/mmc) and fcc Au (space group Fm-3m).", "Magnetism: no moments. No lower state came from starting with parallel spins.", "Band gap (r²SCAN): none, so it is a metal. The density of states at the Fermi level, averaged over about 0.1 eV, is 0.28 per eV per atom."]}, "run_times": {"this_calculation": ["ABINIT, r²SCAN single point, 3 runs (3 atoms, light settings): from 47 s (400 k-points) to 82 s (400 k-points, spin-polarised) on 16 vCPUs (AMD EPYC), summing to 3.4 min.", "The learned potential PET-OMat, finite-difference Hessian to precondition DFT's relaxation, 2 runs (3 atoms): 9 to 13 s each on 4 vCPUs (Intel Xeon).", "ABINIT, r²SCAN relaxation, 2 runs (3 atoms, 2 steps): 2.2 min (400 k-points) and 5.8 min (1,728 k-points) on 16 vCPUs (AMD EPYC).", "ABINIT, r²SCAN single point with band energies (3 atoms, 800 k-points, bands at 172 k-points): 1.9 min on 16 vCPUs (AMD EPYC).", "Together these used 3.6 vCPU-hours."]}}